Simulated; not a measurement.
{"formula": "Na4OsO5", "space_group": "I4", "property": "band gap", "method": {"name": "HSE06, without phonons or spin–orbit coupling", "program": "dft", "known_error": "In our one test on a magnet of a 4d or 5d metal HSE06's gap was about 2 eV wider than the measured one, and in 44 magnetic insulators of 3d metals it missed by 0.7 eV on average."}, "notes": ["The least direct gap is taken within one spin.", "HSE06's band edges were sought on its k-mesh, at points where the ground state's bands lie at or near their edges, and where its own levels pointed to a narrower gap. So a place that symmetry doesn't fix is usually taken from those bands, and is only rough.", "HSE06 with spin–orbit coupling isn't set up here for magnets.", "Spin–orbit coupling, which is left out, may change this gap.", "An atomic sphere holds only a third to three quarters of a 4d or 5d ion's spin.", "Coordinates of k are in the reciprocal axes of the conventional cell.", "The remaining notes are on the crystal's structure and ground state.", "The ground state's two gaps alone don't show whether spin–orbit coupling has inverted the bands.", "The magnetic orders were compared without spin–orbit coupling, which is strong on Os, and can change which is lowest.", "r²SCAN can choose the wrong magnetic order, or give one to a crystal that really has none."], "caution": "Some of these results are doubtful; see the notes after them.", "structure": {"cell": {"a": 7.206, "c": 4.647}, "sites": [["Na", "8c", 0.096, 0.3012, 0], ["Os", "2a", 0, 0, 0.4671], ["O", "2a", 0, 0, 0.0615], ["O", "8c", 0.0785, 0.25, 0.5037]], "relaxed_in": "r²SCAN", "starting_structure": "a calculated one from the Alexandria database"}, "values": {"band_gap_eV": 1.61, "gap_type": "indirect", "valence_top_at": "near k = (0, 0, 0.53)", "conduction_bottom_at": "Γ", "least_direct_gap_eV": 1.68, "least_direct_gap_at": "near k = (0, 0, 0.44)", "band_gap_with_spin_orbit_eV": null, "sizes_of_the_largest_moments_within_atomic_spheres_μB": {"Os": 0.83, "O": 0.13}}, "ground_state": {"method": "r²SCAN", "program": "dft", "energy_above_hull_meV_per_atom": 57, "band_gap_eV": 0.34, "band_gap_with_spin_orbit_eV": 0.22, "magnetic_order": "ferromagnetic"}, "notes_on_the_results": {"notes": ["Both edges belong to the majority spin.", "HSE06 can hold up moments and open a false gap in a compound of a 4d or 5d metal that is really a metal, as many ruthenates and molybdates are."]}, "run_times": {"this_property": ["HSE06 single point with band energies (10 atoms, 81 k-points, bands at 6 k-points, spin-polarised): 57 s on 16 vCPUs (Intel Xeon)."]}}